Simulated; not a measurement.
{"formula": "Pb5PoS4", "space_group": "Immm", "property": "band gap", "method": {"name": "HSE06, without phonons or spin–orbit coupling, but for the values that name the coupling", "program": "dft", "known_error": "In our tests on 27 semiconductors to which it gave under 1 eV, HSE06 missed the measured gap by 0.2 eV on average."}, "notes": ["The change that spin–orbit coupling makes to the gap is from HSE06 made self-consistent with it.", "In our tests on 16 gaps under 4 eV, HSE06 with the coupling was 0.2 eV narrower than measured on average, and it can be 1 eV narrower in an ionic crystal.", "Coordinates of k are in the reciprocal axes of the conventional cell.", "The remaining notes are on the crystal's structure and ground state.", "Nearly all the compounds of Po from which the hull is built are copies of like elements' compounds, so a missing competing phase is likelier than usual."], "caution": "Some of these results are doubtful; see the notes after them.", "values": {"band_gap_eV": 0.22, "gap_type": "direct", "valence_top_at": "zone-boundary point k = (0.5, 0.5, 0)", "conduction_bottom_at": "zone-boundary point k = (0.5, 0.5, 0)", "least_direct_gap_eV": 0.22, "band_gap_with_spin_orbit_eV": 0.0}, "structure": {"cell": {"a": 4.287, "b": 6.137, "c": 21.485}, "sites": [["Pb", "2a", 0, 0, 0], ["Pb", "4i", 0, 0, 0.1964], ["Pb", "4i", 0, 0, 0.3864], ["Po", "2d", 0.5, 0, 0.5], ["S", "4j", 0.5, 0, 0.1011], ["S", "4j", 0.5, 0, 0.2938]], "relaxed_in": "r²SCAN+rVV10", "starting_structure": "a guess, made by putting other elements into another crystal's structure, with its cell estimated from like compounds, by learned potentials and a fit to DFT's volumes"}, "ground_state": {"method": "r²SCAN+rVV10", "program": "dft", "energy_above_hull_meV_per_atom": 53, "band_gap_eV": 0.07, "band_gap_with_spin_orbit_eV": 0.0, "magnetic_order": "none"}, "notes_on_the_results": {"notes": ["The conduction bands are as low at the zone-boundary point k = (0, 0.5, 0.5), to within 0.01 eV.", "With the coupling, any gap is under 0.05 eV."]}, "run_times": {"this_property": ["HSE06 single point with band energies, 8 runs (10 atoms): from 23 s (25 k-points, bands at 5 k-points) to 67 s (48 k-points, bands at 5 k-points) on 16 vCPUs (Intel Xeon), summing to 5.6 min.", "HSE06+SOC single point with band energies (10 atoms, 48 k-points, bands at 3 k-points): 12 min on 32 vCPUs (Intel Xeon).", "Together these used 7.9 vCPU-hours."]}}